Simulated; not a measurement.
{"series": "A free film of a compound in the phase polar orthorhombic (Pca2₁) with (111) faces, 2 layers of cations thick, in a 1×2 cell, at its crystal's own lattice, with 1 × (O²⁻ added on the polarisation's positive face and O²⁻ taken off on its negative one) in the cell", "what_changes": "the compound", "about": "These values are gathered from the members' own records, and the series may have further members that aren't given here. A pair of members is compared in the methods that have both. The methods disagree on it if two put it in opposite orders, each by more than any stated margin, and it's otherwise too close to tell if one is within that margin. Signs are counted likewise. A percentage is null where the mean size is within the margin. Agreement between methods doesn't show that they're right.", "quantities": [{"quantity": "the film's energy over the compound's usual crystal, in meV per cation", "methods_and_checks": ["Single points, in VASP unless another code is named, on r²SCAN+rVV10 structures that the learned potential PET-MAD searched, at 0 K with static nuclei. One-shot HSE06 is HSE06's energy and levels on r²SCAN+rVV10's orbitals, without self-consistency. It hasn't been checked against measurements. A search with twice the effort, from another seed, found a lower form, by over 0.02 J/m², in 3 of 34 films with an ending or moved ions that keep their phase. The largest gain was 0.09 J/m², or 8% of their mean surface energy. The records give the forms so found, but a film with no such start may have missed as much."], "members": [{"member": "HfO2", "note": "It has left its phase, as it was cut.", "r²SCAN+rVV10": 1063.5, "r²SCAN": 905.9, "PBEsol": 850.8, "LDA": 1010.8, "one-shot HSE06": 810.8, "HSE06": 808.7}, {"member": "ZrO2", "note": "It has left its phase, as it was cut.", "r²SCAN+rVV10": 977.9, "r²SCAN": 830.9, "PBEsol": 792.0, "LDA": 950.6, "one-shot HSE06": 759.0, "HSE06": 759.0}, {"member": "Hf0.5Zr0.5O2", "note": "A film that we count as having left this phase is 0.37 J/m² lower in r²SCAN+rVV10. Any faces with which it leaves its phase are passed over, so its faces needn't be those that it has at other thicknesses. Its polar shift is only rough, and can be off by up to 40% of the crystal's. It's taken from its middle cations' bonded anions alone, as the film is too thin or too rearranged for their whole cages.", "r²SCAN+rVV10": 1283.8, "r²SCAN": 1135.1, "PBEsol": 1079.6, "LDA": 1237.9, "one-shot HSE06": 1068.2, "HSE06": 1066.3}], "agreement": {"margin": 3.0, "all methods": {"on_each_member's_sign": {"agree": 3, "disagree": 0}, "on_each_pair's_order": {"agree": 3, "disagree": 0}}, "r²SCAN against r²SCAN+rVV10": {"on_each_member's_sign": {"agree": 3, "disagree": 0}, "on_each_pair's_order": {"agree": 3, "disagree": 0}, "mean_difference": -151.0, "mean_absolute_difference_as_percent_of_the_mean_size": 13.6, "mean_absolute_difference_in_changes_between_members_as_percent_of_their_mean_size": 3.5}, "PBEsol against r²SCAN+rVV10": {"on_each_member's_sign": {"agree": 3, "disagree": 0}, "on_each_pair's_order": {"agree": 3, "disagree": 0}, "mean_difference": -201.0, "mean_absolute_difference_as_percent_of_the_mean_size": 18.1, "mean_absolute_difference_in_changes_between_members_as_percent_of_their_mean_size": 8.8}, "LDA against r²SCAN+rVV10": {"on_each_member's_sign": {"agree": 3, "disagree": 0}, "on_each_pair's_order": {"agree": 3, "disagree": 0}, "mean_difference": -42.0, "mean_absolute_difference_as_percent_of_the_mean_size": 3.8, "mean_absolute_difference_in_changes_between_members_as_percent_of_their_mean_size": 8.3}, "one-shot HSE06 against r²SCAN+rVV10": {"on_each_member's_sign": {"agree": 3, "disagree": 0}, "on_each_pair's_order": {"agree": 3, "disagree": 0}, "mean_difference": -229.0, "mean_absolute_difference_as_percent_of_the_mean_size": 20.7, "mean_absolute_difference_in_changes_between_members_as_percent_of_their_mean_size": 12.1}, "HSE06 against r²SCAN+rVV10": {"on_each_member's_sign": {"agree": 3, "disagree": 0}, "on_each_pair's_order": {"agree": 3, "disagree": 0}, "mean_difference": -230.0, "mean_absolute_difference_as_percent_of_the_mean_size": 20.8, "mean_absolute_difference_in_changes_between_members_as_percent_of_their_mean_size": 12.2}}}, {"quantity": "the film's gap, in eV", "methods_and_checks": ["Single points, in VASP unless another code is named, on r²SCAN+rVV10 structures that the learned potential PET-MAD searched, at 0 K with static nuclei. One-shot HSE06 is HSE06's energy and levels on r²SCAN+rVV10's orbitals, without self-consistency. The crystals' ionisation energies in HSE06, one-shot or self-consistent, against 9 from photoemission on oxides and GaN: 7% off on average (our mark is 10%), and 3 are too large in size; the changes between them are 71% off (mark 50%), and 24 of 27 go the right way. This missed our marks. A search with twice the effort, from another seed, found a lower form, by over 0.02 J/m², in 3 of 34 films with an ending or moved ions that keep their phase. The largest gain was 0.09 J/m², or 8% of their mean surface energy. The records give the forms so found, but a film with no such start may have missed as much. One-shot gaps are wider than self-consistent ones by 10% in TiO2, 32% in CeO2, and within 5% of them in our other compounds that had both."], "members": [{"member": "HfO2", "note": "It has left its phase, as it was cut.", "r²SCAN+rVV10": 4.66, "one-shot HSE06": 5.88, "HSE06": 5.76}, {"member": "ZrO2", "note": "It has left its phase, as it was cut.", "r²SCAN+rVV10": 4.31, "one-shot HSE06": 5.49, "HSE06": 5.38}, {"member": "Hf0.5Zr0.5O2", "note": "A film that we count as having left this phase is 0.37 J/m² lower in r²SCAN+rVV10. Any faces with which it leaves its phase are passed over, so its faces needn't be those that it has at other thicknesses. Its polar shift is only rough, and can be off by up to 40% of the crystal's. It's taken from its middle cations' bonded anions alone, as the film is too thin or too rearranged for their whole cages.", "r²SCAN+rVV10": 2.95, "one-shot HSE06": 4.04, "HSE06": 3.88}], "agreement": {"margin": 0.05, "all methods": {"on_each_member's_sign": {"agree": 3, "disagree": 0}, "on_each_pair's_order": {"agree": 3, "disagree": 0}}, "one-shot HSE06 against r²SCAN+rVV10": {"on_each_member's_sign": {"agree": 3, "disagree": 0}, "on_each_pair's_order": {"agree": 3, "disagree": 0}, "mean_difference": 1.16, "mean_absolute_difference_as_percent_of_the_mean_size": 29.3, "mean_absolute_difference_in_changes_between_members_as_percent_of_their_mean_size": 7.6}, "HSE06 against r²SCAN+rVV10": {"on_each_member's_sign": {"agree": 3, "disagree": 0}, "on_each_pair's_order": {"agree": 3, "disagree": 0}, "mean_difference": 1.03, "mean_absolute_difference_as_percent_of_the_mean_size": 26.0, "mean_absolute_difference_in_changes_between_members_as_percent_of_their_mean_size": 9.9}}}, {"quantity": "the energy of the change from the bare film, in eV for each pair of charges", "methods_and_checks": ["Single points, in VASP unless another code is named, on r²SCAN+rVV10 structures that the learned potential PET-MAD searched, at 0 K with static nuclei. One-shot HSE06 is HSE06's energy and levels on r²SCAN+rVV10's orbitals, without self-consistency. It hasn't been checked against measurements. A search with twice the effort, from another seed, found a lower form, by over 0.02 J/m², in 3 of 34 films with an ending or moved ions that keep their phase. The largest gain was 0.09 J/m², or 8% of their mean surface energy. The records give the forms so found, but a film with no such start may have missed as much."], "members": [{"member": "HfO2", "note": "It has left its phase, as it was cut.", "r²SCAN+rVV10": -1.682, "r²SCAN": -1.774, "PBEsol": -1.743, "LDA": -1.712, "one-shot HSE06": -1.961, "HSE06": -1.953}, {"member": "ZrO2", "note": "It has left its phase, as it was cut.", "r²SCAN+rVV10": -1.501, "r²SCAN": -1.558, "PBEsol": -1.539, "LDA": -1.524, "one-shot HSE06": -1.785, "HSE06": -1.777}, {"member": "Hf0.5Zr0.5O2", "note": "A film that we count as having left this phase is 0.37 J/m² lower in r²SCAN+rVV10. Any faces with which it leaves its phase are passed over, so its faces needn't be those that it has at other thicknesses. Its polar shift is only rough, and can be off by up to 40% of the crystal's. It's taken from its middle cations' bonded anions alone, as the film is too thin or too rearranged for their whole cages.", "r²SCAN+rVV10": 2.586, "r²SCAN": 2.558, "PBEsol": 2.376, "LDA": 2.407, "one-shot HSE06": 2.565, "HSE06": 2.561}], "agreement": {"margin": 0.03, "all methods": {"on_each_member's_sign": {"agree": 3, "disagree": 0}, "on_each_pair's_order": {"agree": 3, "disagree": 0}}, "r²SCAN against r²SCAN+rVV10": {"on_each_member's_sign": {"agree": 3, "disagree": 0}, "on_each_pair's_order": {"agree": 3, "disagree": 0}, "mean_difference": -0.059, "mean_absolute_difference_as_percent_of_the_mean_size": 3.1, "mean_absolute_difference_in_changes_between_members_as_percent_of_their_mean_size": 1.5}, "PBEsol against r²SCAN+rVV10": {"on_each_member's_sign": {"agree": 3, "disagree": 0}, "on_each_pair's_order": {"agree": 3, "disagree": 0}, "mean_difference": -0.103, "mean_absolute_difference_as_percent_of_the_mean_size": 5.4, "mean_absolute_difference_in_changes_between_members_as_percent_of_their_mean_size": 4.0}, "LDA against r²SCAN+rVV10": {"on_each_member's_sign": {"agree": 3, "disagree": 0}, "on_each_pair's_order": {"agree": 3, "disagree": 0}, "mean_difference": -0.0773, "mean_absolute_difference_as_percent_of_the_mean_size": 4.0, "mean_absolute_difference_in_changes_between_members_as_percent_of_their_mean_size": 3.7}, "one-shot HSE06 against r²SCAN+rVV10": {"on_each_member's_sign": {"agree": 3, "disagree": 0}, "on_each_pair's_order": {"agree": 3, "disagree": 0}, "mean_difference": -0.195, "mean_absolute_difference_as_percent_of_the_mean_size": 10.1, "mean_absolute_difference_in_changes_between_members_as_percent_of_their_mean_size": 6.2}, "HSE06 against r²SCAN+rVV10": {"on_each_member's_sign": {"agree": 3, "disagree": 0}, "on_each_pair's_order": {"agree": 3, "disagree": 0}, "mean_difference": -0.191, "mean_absolute_difference_as_percent_of_the_mean_size": 9.9, "mean_absolute_difference_in_changes_between_members_as_percent_of_their_mean_size": 5.9}}}, {"quantity": "the vacuum's level beside the polarisation's negative face, over that beside its positive one, in eV", "methods_and_checks": ["Single points, in VASP unless another code is named, on r²SCAN+rVV10 structures that the learned potential PET-MAD searched, at 0 K with static nuclei. One-shot HSE06 is HSE06's energy and levels on r²SCAN+rVV10's orbitals, without self-consistency. It hasn't been checked against measurements. A search with twice the effort, from another seed, found a lower form, by over 0.02 J/m², in 3 of 34 films with an ending or moved ions that keep their phase. The largest gain was 0.09 J/m², or 8% of their mean surface energy. The records give the forms so found, but a film with no such start may have missed as much."], "members": [{"member": "HfO2", "note": "It has left its phase, as it was cut.", "r²SCAN+rVV10": -0.03, "r²SCAN": -0.03, "PBEsol": -0.03, "LDA": -0.03}, {"member": "ZrO2", "note": "It has left its phase, as it was cut.", "r²SCAN+rVV10": -0.04, "r²SCAN": -0.04, "PBEsol": -0.03, "LDA": -0.03}, {"member": "Hf0.5Zr0.5O2", "note": "A film that we count as having left this phase is 0.37 J/m² lower in r²SCAN+rVV10. Any faces with which it leaves its phase are passed over, so its faces needn't be those that it has at other thicknesses. Its polar shift is only rough, and can be off by up to 40% of the crystal's. It's taken from its middle cations' bonded anions alone, as the film is too thin or too rearranged for their whole cages.", "r²SCAN+rVV10": -0.41, "r²SCAN": -0.41, "PBEsol": -0.38, "LDA": -0.37}], "agreement": {"margin": 0.05, "all methods": {"on_each_member's_sign": {"agree": 1, "disagree": 0, "too_close_to_tell": 2}, "on_each_pair's_order": {"agree": 2, "disagree": 0, "too_close_to_tell": 1}}, "r²SCAN against r²SCAN+rVV10": {"on_each_member's_sign": {"agree": 1, "disagree": 0, "too_close_to_tell": 2}, "on_each_pair's_order": {"agree": 2, "disagree": 0, "too_close_to_tell": 1}, "mean_difference": 0.0, "mean_absolute_difference_as_percent_of_the_mean_size": 0.0, "mean_absolute_difference_in_changes_between_members_as_percent_of_their_mean_size": 0.0}, "PBEsol against r²SCAN+rVV10": {"on_each_member's_sign": {"agree": 1, "disagree": 0, "too_close_to_tell": 2}, "on_each_pair's_order": {"agree": 2, "disagree": 0, "too_close_to_tell": 1}, "mean_difference": 0.0133, "mean_absolute_difference_as_percent_of_the_mean_size": 8.3, "mean_absolute_difference_in_changes_between_members_as_percent_of_their_mean_size": 7.9}, "LDA against r²SCAN+rVV10": {"on_each_member's_sign": {"agree": 1, "disagree": 0, "too_close_to_tell": 2}, "on_each_pair's_order": {"agree": 2, "disagree": 0, "too_close_to_tell": 1}, "mean_difference": 0.0167, "mean_absolute_difference_as_percent_of_the_mean_size": 10.4, "mean_absolute_difference_in_changes_between_members_as_percent_of_their_mean_size": 10.5}}}]}